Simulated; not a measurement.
{"subject": "A step of wet etching: the Si–Si bond of SiH(GeH₃)₂–SiH₃, attacked in water by HO₂⁻, as an oxidant, with 3 further water molecules", "context": "The cluster is a free molecule that stands for one site of SiGe, with no lattice to hold it. The etchant is met in the SC-1 clean. Clusters and etchants are crossed systematically, so this needn't be a workable etch, and one step's rate isn't a film's etch rate.", "cluster_smiles": "[GeH3][SiH:1]([GeH3])[SiH3:2]", "etchant_smiles": "[O-:3][OH:4]", "numbered_atoms": "1 is the centre, 2 leaves it, and 3 or an atom like it attacks, and parts from 4. Protons on N, O, S and halogens are free to move, so the names are of the starting forms.", "total_charge": -1, "method": {"search": "A learned potential (OrbMol-v2), with a correction for the solvent that we fitted to DFT, searched at random for the complexes, intermediates and saddles, with protons passing directly or by way of the other molecules. It kept only paths on which the named etchant breaks the named bond, though a water may bind the centre too, and which leave the cluster's other bonds whole. So an attack by another of the molecules, on another bond or on a capping group may be faster. Most of that search ran on a quicker network that we taught to copy the potential, which then refined the lowest. All structures are closed shells, so no path by way of radicals, or of the solid's own electrons and holes, was searched.", "structures_and_vibrations": "B3LYP-D4 in PySCF, in a C-PCM continuum of water with SMD's radii (but at least 2 Å for metals), then converged the lowest candidates, followed each saddle downhill to both its ends by relaxations in short steps, and gave the vibrations, by differences of its forces. Its basis is def2-SVP on H to F, and def2-TZVP on heavier atoms without the main groups' f functions, with diffuse functions on N, chalcogens and halogens. Every structure, vibration and energy here is from DFT or beyond. ", "energies": "Final energies are single points by PySCF, in the def2-TZVPD basis with density fitting, in SMD's continuum of water at 25 °C, with SMD18's radii for Br and I and at least 2 Å for each metal. Elements past Kr have def2's scalar-relativistic core potentials, and there is no other relativity, no spin–orbit coupling and no counterpoise correction. The second continuum is C-PCM, with 1.2 times the van der Waals radii (1.32 Å for H, and at least 2.4 Å for metals) and no surface tensions. The values in a vacuum are on the same structures. There most ions with two or more negative charges don't bind their last electrons, which only the basis holds in. CCSD(T) is a composite estimate of its basis limit in a vacuum, with ωB97M-V's solvation energy added: Hartree–Fock in quadruple zeta, MP2's correlation extrapolated from triple and quadruple zeta (both by PySCF), and Psi4's DLPNO-CCSD(T) less its local MP2 in triple zeta, with its normal cut-offs, but for a tight one on pairs and looser ones on triples. The bases are jun-cc-pV(n+d)Z for H, B to F and Al to Cl, cc-pwCVnZ for the d block, and aug-cc-pwCVnZ less its highest diffuse shell for the heavier p block, with core potentials from Cu on. The d block's outer cores and the heavier p block's d shells are correlated, and other cores are frozen. On 14 small reactions of ours, the local approximation was 0.014 eV (0.6% of their mean size) from canonical CCSD(T) on average, and at most 0.04 eV (3%), and bound every complex a little too weakly.", "charges_and_bond_orders": "Charges, Wiberg's bond orders (both in intrinsic atomic orbitals) and frontier levels are ωB97M-V's in SMD. Atoms are numbered by their lines in that point's own structure, and angles are in degrees.", "free_energies": "A free energy adds to each method's energy the zero-point and thermal terms of a rigid rotor and harmonic oscillator, with Grimme's free-rotor entropy for soft modes, at 1 mol/L. Each state is the lowest arrangement that was found for it, with no symmetry number or entropy of conformers, so values are for one bond. Changes of conformer and of hydrogen bonds, the moves of protons away from an intermediate's centre or within the reactants' and products' complexes, and a metal's uptake of water are all taken to be fast.", "barriers_and_rates": "The barrier is the largest rise in free energy along the path, from the separate reactants, their complex, or any intermediate that is reached before that rise's top. B3LYP-D4, with estimated thermal terms, judges which minima off the path are so reached. But where such a minimum seemed deep enough to raise the barrier, and its way in lay within about 30 kJ/mol of that top, ωB97M-V at 25 °C settles it for all methods. Every method's barrier is along the path that is lowest by ωB97M-V, which needn't be its own lowest. Rates are Eyring's, with no tunnelling or recrossing. The continuum is that of pure water at 25 °C at every temperature, which is a rough stand-in for a hot or concentrated bath, and its own entropy is counted in the energy. Bringing molecules together costs a gas's entropy here, so a barrier from the separate reactants probably grows too fast with temperature, by roughly 15 kJ/mol in 100 K, and these rates give no reliable activation energy."}, "known_errors": "These calculations missed their check against measurements, in every method. On 31 measured rates of molecules in water, ωB97M-V's barriers are 13 kJ/mol (17%) off on average, which is over a hundredfold in rate. It orders 49 of 53 clearly different pairs of molecules' rates rightly, but its differences are about as far off as the measured ones are large. Against 19 etch rates of Si, Ge and their compounds, each taken as one site's barrier, it's 27 kJ/mol (30%) off, and orders only 16 of 21 clear pairs rightly, so it doesn't predict selectivities. Its 22 activation energies are 30 kJ/mol (51%) too low on average. No molecule tested an oxidation, fluoride's attack on Si, or any bond of Si or Ge but Si–O, and nothing tested HfO₂, ZrO₂, a low-k film or any III–V compound but AlN. For Si–Si and Si–H bonds, ωB97M-V's barriers are 4 kJ/mol (5%) off on average against five etch rates of silicon, in baths with no oxidant. In our oxidations by peroxides, ωB97M-V is on average 14 kJ/mol (about 12% of the barrier) above CCSD(T) at 100 highest saddles whose O–O is over 1.7 Å, by up to 49, but on average level with it at 292 shorter ones. So a barrier with a long O–O is probably too high, and its choice between two mechanisms with unlike O–O lengths is unreliable. The products' complex is the lowest oxidised form that was found, which may lie further steps beyond the last saddle. In our own tests, three new searches in place of the one, with an earlier and less thorough way of following them up, moved 102 barriers by 4 kJ/mol (6%) on average, 13 of them by over 10, and by at most 26. Converging and vibrating the structures again in a triple-zeta basis on every atom moved 21 smaller cases' barriers by 1.2 kJ/mol (1.4%) on average, and by at most 4. The forces leave out the grid's response. Adding it, on a finer grid, moved 34 structures' free energies by 0.3 kJ/mol on average (0.4% of a typical barrier), and by at most 3.", "separate_reactants": {"about": "The zero of every level is the cluster alone at 1 mol/L, and the etchant together with its waters at 1 mol/L, each in the continuum. The etchant's waters are arranged as in a further search, for forms with fewer hydrogen bonds, whose softer vibrations lower the free energy. ", "cluster": {"centre": "Si2", "centre's_charge": 0.09, "centre's_neighbours": [{"atoms": "Si2–Si1", "group": "SiH₃, which leaves", "length_ang": 2.343, "bond_order": 1.0, "charge": 0.41}, {"atoms": "Si2–Ge3", "group": "GeH₃", "length_ang": 2.392, "bond_order": 0.99, "charge": 0.25, "angle_from_the_leaving_atom": 110}, {"atoms": "Si2–Ge4", "group": "GeH₃", "length_ang": 2.392, "bond_order": 0.99, "charge": 0.25, "angle_from_the_leaving_atom": 110}, {"atoms": "Si2–H8", "group": "H", "length_ang": 1.49, "bond_order": 0.96, "charge": -0.1, "angle_from_the_leaving_atom": 109}], "highest_filled_eV": -9.526, "lowest_empty_eV": 1.182}, "etchant_with_its_waters": {"molecules": "HO₂⁻ + 3 H₂O", "highest_filled_eV": -8.871, "imaginary_modes_counted_as_real_per_cm": ["54i"]}}, "mechanism": "oxidation in several steps", "lowest_path_found": [{"point": "the reactants' complex", "molecules": "Ge₂Si₂H₁₀ + HO₂⁻ + 3 H₂O", "free_energy_at_25_C_kJ_per_mol": {"ωB97M-V": 40.0, "r²SCAN-D4": 40.1, "ωB97M-V in C-PCM": 38.7}, "energy_without_thermal_terms_by_ωB97M-V_kJ_per_mol": -33.2, "centre": "Si2", "centre's_charge": 0.11, "centre's_neighbours": [{"atoms": "Si2–Si4", "group": "SiH₃, which leaves", "length_ang": 2.336, "bond_order": 1.0, "charge": 0.43}, {"atoms": "Si2–Ge1", "group": "GeH₃", "length_ang": 2.392, "bond_order": 0.99, "charge": 0.24, "angle_from_the_leaving_atom": 111}, {"atoms": "Si2–Ge3", "group": "GeH₃", "length_ang": 2.388, "bond_order": 0.99, "charge": 0.25, "angle_from_the_leaving_atom": 112}, {"atoms": "Si2–H13", "group": "H", "length_ang": 1.497, "bond_order": 0.93, "charge": -0.13, "angle_from_the_leaving_atom": 109}]}, {"point": "saddle 1", "what": "Between the two ends of its descents, Si4–O6 forms.", "unstable_mode_per_cm": "53i", "that_mode_mostly_changes": ["Si4–O6"], "free_energy_at_25_C_kJ_per_mol": {"ωB97M-V": 49.6, "PBE0-D3(BJ)": 53.9, "r²SCAN-D4": 49.4, "ωB97M-V in C-PCM": 46.5}, "energy_without_thermal_terms_by_ωB97M-V_kJ_per_mol": -26.6, "centre": "Si2", "centre's_charge": 0.1, "centre's_neighbours": [{"atoms": "Si2–Si4", "group": "SiH₃, which leaves", "length_ang": 2.341, "bond_order": 0.99, "charge": 0.45}, {"atoms": "Si2–Ge1", "group": "GeH₃", "length_ang": 2.393, "bond_order": 1.0, "charge": 0.24, "angle_from_the_leaving_atom": 111}, {"atoms": "Si2–Ge3", "group": "GeH₃", "length_ang": 2.387, "bond_order": 0.99, "charge": 0.24, "angle_from_the_leaving_atom": 115}, {"atoms": "Si2–H13", "group": "H", "length_ang": 1.494, "bond_order": 0.95, "charge": -0.11, "angle_from_the_leaving_atom": 109}], "other_changing_bonds": [{"atoms": "Si4–O6", "length_ang": 2.481, "bond_order": 0.12}]}, {"point": "intermediate 1", "what": "an intermediate with the bond whole", "molecules": "Ge₂Si₂H₁₁O₂⁻ + 3 H₂O", "free_energy_at_25_C_kJ_per_mol": {"ωB97M-V": 31.2, "PBE0-D3(BJ)": 35.3, "r²SCAN-D4": 29.4, "ωB97M-V in C-PCM": 28.5}, "energy_without_thermal_terms_by_ωB97M-V_kJ_per_mol": -44.5, "centre": "Si2", "centre's_charge": 0.06, "centre's_neighbours": [{"atoms": "Si2–Si4", "group": "SiH₃(O), which leaves", "length_ang": 2.371, "bond_order": 0.92, "charge": 0.54}, {"atoms": "Si2–Ge1", "group": "GeH₃", "length_ang": 2.395, "bond_order": 1.0, "charge": 0.23, "angle_from_the_leaving_atom": 109}, {"atoms": "Si2–Ge3", "group": "GeH₃", "length_ang": 2.393, "bond_order": 0.98, "charge": 0.22, "angle_from_the_leaving_atom": 123}, {"atoms": "Si2–H13", "group": "H", "length_ang": 1.495, "bond_order": 0.95, "charge": -0.12, "angle_from_the_leaving_atom": 107}]}, {"point": "saddle 2", "what": "Between the two ends of its descents, Si2–O6 forms, Si2–Si4 breaks and O5–O6 breaks.", "unstable_mode_per_cm": "516i", "that_mode_mostly_changes": ["O5–O6", "Si2–O6"], "free_energy_at_25_C_kJ_per_mol": {"ωB97M-V": 69.0, "PBE0-D3(BJ)": 62.6, "r²SCAN-D4": 32.5, "ωB97M-V in C-PCM": 64.1}, "energy_without_thermal_terms_by_ωB97M-V_kJ_per_mol": -7.0, "centre": "Si2", "centre's_charge": 0.08, "centre's_neighbours": [{"atoms": "Si2–Si4", "group": "SiH₃(O), which leaves", "length_ang": 2.471, "bond_order": 0.68, "charge": 0.67}, {"atoms": "Si2–Ge1", "group": "GeH₃", "length_ang": 2.395, "bond_order": 0.98, "charge": 0.22, "angle_from_the_leaving_atom": 105}, {"atoms": "Si2–Ge3", "group": "GeH₃", "length_ang": 2.388, "bond_order": 0.98, "charge": 0.22, "angle_from_the_leaving_atom": 127}, {"atoms": "Si2–O6", "group": "O(O)(Si)", "length_ang": 2.525, "bond_order": 0.18, "charge": -0.59, "hydrogen_bonds_accepted": 1, "angle_from_the_leaving_atom": 42}, {"atoms": "Si2–H13", "group": "H", "length_ang": 1.497, "bond_order": 0.94, "charge": -0.12, "angle_from_the_leaving_atom": 104}], "other_changing_bonds": [{"atoms": "O5–O6", "length_ang": 1.659, "bond_order": 0.77}]}, {"point": "the products' complex", "molecules": "Ge₂SiH₈O + SiH₃O⁻ + 3 H₂O", "free_energy_at_25_C_kJ_per_mol": {"ωB97M-V": -469.5, "PBE0-D3(BJ)": -447.8, "r²SCAN-D4": -463.3, "ωB97M-V in C-PCM": -473.6}, "energy_without_thermal_terms_by_ωB97M-V_kJ_per_mol": -544.1, "centre": "Si2", "centre's_charge": 0.78, "centre's_neighbours": [{"atoms": "Si2–Si4", "group": "SiH₃(O), which leaves", "length_ang": 4.593, "bond_order": 0, "charge": 1.0}, {"atoms": "Si2–Ge1", "group": "GeH₃", "length_ang": 2.397, "bond_order": 0.95, "charge": 0.17}, {"atoms": "Si2–Ge3", "group": "GeH₃", "length_ang": 2.398, "bond_order": 0.94, "charge": 0.17}, {"atoms": "Si2–O6", "group": "OH", "length_ang": 1.654, "bond_order": 0.78, "charge": -0.92, "hydrogen_bonds_accepted": 1}, {"atoms": "Si2–H13", "group": "H", "length_ang": 1.49, "bond_order": 0.92, "charge": -0.15}]}], "barrier": {"at_25_C_kJ_per_mol": {"ωB97M-V": 69.0, "PBE0-D3(BJ)": 62.6, "r²SCAN-D4": 49.4, "LC-ωPBE-D3(BJ)": 98.7, "ωB97M-V in C-PCM": 64.1}, "range_over_the_methods_kJ_per_mol": 49.3, "that_range_as_percent_of_ωB97M-V's_barrier": 71, "by_ωB97M-V_it_runs": "from the separate reactants to saddle 2", "its_parts_by_ωB97M-V_kJ_per_mol": {"energy_in_a_vacuum": -81.2, "the_continuum": 74.2, "zero_point_energy": 11.9, "thermal_enthalpy": -4.4, "minus_T_times_entropy": 68.5}, "the_same_rise_by_the_structures'_B3LYP-D4_kJ_per_mol": 75.3}, "rates": [{"celsius": 25, "barrier_by_ωB97M-V_kJ_per_mol": 69.0, "log10_of_the_rate_per_second_with_1_mol_per_L_of_etchant": {"ωB97M-V": 0.7, "PBE0-D3(BJ)": 1.8, "r²SCAN-D4": 4.1, "LC-ωPBE-D3(BJ)": -4.5, "ωB97M-V in C-PCM": 1.6}, "log10_of_the_dilute_rate_constant_from_the_separate_reactants_by_ωB97M-V_L_per_mol_s": 0.7}, {"celsius": 80, "barrier_by_ωB97M-V_kJ_per_mol": 80.9, "log10_of_the_rate_per_second_with_1_mol_per_L_of_etchant": {"ωB97M-V": 0.9, "PBE0-D3(BJ)": 1.9, "r²SCAN-D4": 3.8, "LC-ωPBE-D3(BJ)": -3.5, "ωB97M-V in C-PCM": 1.6}}], "another_path": {"mechanism": "oxidation in several steps", "points": ["the reactants' complex", {"point": "saddle 3", "what": "Between the two ends of its descents, Si2–O6 forms.", "unstable_mode_per_cm": "95i", "that_mode_mostly_changes": ["Si2–O6"], "free_energy_at_25_C_kJ_per_mol": {"ωB97M-V": 46.2, "PBE0-D3(BJ)": 50.7, "r²SCAN-D4": 45.6, "ωB97M-V in C-PCM": 40.2}, "energy_without_thermal_terms_by_ωB97M-V_kJ_per_mol": -23.2, "centre": "Si2", "centre's_charge": 0.24, "centre's_neighbours": [{"atoms": "Si2–Si4", "group": "SiH₃, which leaves", "length_ang": 2.342, "bond_order": 0.98, "charge": 0.38}, {"atoms": "Si2–Ge1", "group": "GeH₃", "length_ang": 2.388, "bond_order": 0.98, "charge": 0.23, "angle_from_the_leaving_atom": 116}, {"atoms": "Si2–Ge3", "group": "GeH₃", "length_ang": 2.448, "bond_order": 0.88, "charge": 0.11, "angle_from_the_leaving_atom": 100}, {"atoms": "Si2–O6", "group": "O(O)", "length_ang": 2.351, "bond_order": 0.15, "charge": -0.54, "hydrogen_bonds_accepted": 2, "angle_from_the_leaving_atom": 79}, {"atoms": "Si2–H13", "group": "H", "length_ang": 1.484, "bond_order": 0.94, "charge": -0.12, "angle_from_the_leaving_atom": 120}]}, {"point": "intermediate 2", "what": "an adduct", "molecules": "Ge₂Si₂H₁₁O₂⁻ + 3 H₂O", "free_energy_at_25_C_kJ_per_mol": {"ωB97M-V": 28.2, "PBE0-D3(BJ)": 33.4, "r²SCAN-D4": 26.2, "ωB97M-V in C-PCM": 19.1}, "energy_without_thermal_terms_by_ωB97M-V_kJ_per_mol": -39.8, "centre": "Si2", "centre's_charge": 0.44, "centre's_neighbours": [{"atoms": "Si2–Si4", "group": "SiH₃, which leaves", "length_ang": 2.34, "bond_order": 0.97, "charge": 0.34}, {"atoms": "Si2–Ge1", "group": "GeH₃", "length_ang": 2.406, "bond_order": 0.92, "charge": 0.17, "angle_from_the_leaving_atom": 118}, {"atoms": "Si2–Ge3", "group": "GeH₃", "length_ang": 2.599, "bond_order": 0.67, "charge": -0.04, "angle_from_the_leaving_atom": 88}, {"atoms": "Si2–O5", "group": "O(O)", "length_ang": 1.878, "bond_order": 0.38, "charge": -0.53, "hydrogen_bonds_accepted": 2, "angle_from_the_leaving_atom": 97}, {"atoms": "Si2–H13", "group": "H", "length_ang": 1.491, "bond_order": 0.9, "charge": -0.15, "angle_from_the_leaving_atom": 119}], "imaginary_modes_counted_as_real_per_cm": ["26i"]}, {"point": "saddle 4", "what": "Between the two ends of its descents, Si4–O5 forms, Si2–Si4 breaks and O5–O6 breaks.", "unstable_mode_per_cm": "508i", "that_mode_mostly_changes": ["O5–O6", "Si4–O5"], "free_energy_at_25_C_kJ_per_mol": {"ωB97M-V": 72.5, "PBE0-D3(BJ)": 64.8, "r²SCAN-D4": 31.8, "ωB97M-V in C-PCM": 60.3}, "energy_without_thermal_terms_by_ωB97M-V_kJ_per_mol": 7.8, "centre": "Si2", "centre's_charge": 0.5, "centre's_neighbours": [{"atoms": "Si2–Si4", "group": "SiH₃, which leaves", "length_ang": 2.45, "bond_order": 0.7, "charge": 0.36}, {"atoms": "Si2–Ge1", "group": "GeH₃", "length_ang": 2.395, "bond_order": 0.95, "charge": 0.17, "angle_from_the_leaving_atom": 119}, {"atoms": "Si2–Ge3", "group": "GeH₃", "length_ang": 2.5, "bond_order": 0.77, "charge": 0.06, "angle_from_the_leaving_atom": 89}, {"atoms": "Si2–O5", "group": "O(O)", "length_ang": 1.785, "bond_order": 0.49, "charge": -0.58, "hydrogen_bonds_accepted": 1, "angle_from_the_leaving_atom": 69}, {"atoms": "Si2–H13", "group": "H", "length_ang": 1.5, "bond_order": 0.88, "charge": -0.17, "angle_from_the_leaving_atom": 130}], "other_changing_bonds": [{"atoms": "Si4–O5", "length_ang": 2.46, "bond_order": 0.19}, {"atoms": "O5–O6", "length_ang": 1.663, "bond_order": 0.76}]}, "the products' complex"], "barrier_at_25_C_kJ_per_mol": {"ωB97M-V": 72.5, "PBE0-D3(BJ)": 64.8, "r²SCAN-D4": 45.6, "LC-ωPBE-D3(BJ)": 104.0, "ωB97M-V in C-PCM": 60.3}}, "net_reaction": {"about": "That bond's reaction with the neutral reagent, between separate molecules in the continuum with no explicit water, each at 1 mol/L but for water, which is pure. The path's own products may differ from these, as by taking up water. Against eight measured equilibria, ωB97M-V's net reactions are 28 kJ/mol (109%) too favourable for the four in which HF replaces a borate's OH, and 6 (47%) off on average for the rest.", "smiles": "OO + [SiH3][SiH]([GeH3])[GeH3] >> O + [SiH3]O[SiH]([GeH3])[GeH3]", "free_energy_at_25_C_kJ_per_mol": {"ωB97M-V": -481.2, "PBE0-D3(BJ)": -454.3, "r²SCAN-D4": -468.0, "CCSD(T)": -489.6, "ωB97M-V in C-PCM": -483.1}, "energy_without_thermal_terms_by_ωB97M-V_kJ_per_mol": -496.5}, "starts_in_the_search": 8142, "series": ["SiH–SiH₃, with SiH₃ or GeH₃ on the centre, in which what changes is the number of GeH₃ groups on the centre", "SiH(GeH₃)₂–SiH₃ with each etchant"], "structures_ang": {"the separate cluster": ["Si -1.937 -0.608 0.933", "Si -0.317 0.484 -0.358", "Ge 1.332 1.467 1.070", "Ge 0.727 -1.076 -1.842", "H -2.601 0.336 1.872", "H -1.293 -1.685 1.732", "H -2.983 -1.226 0.074", "H -0.971 1.559 -1.157", "H 0.694 2.475 2.049", "H 2.033 0.369 1.898", "H 2.407 2.207 0.246", "H 1.813 -0.384 -2.692", "H 1.397 -2.203 -1.029", "H -0.302 -1.716 -2.797"], "the reactants' complex": ["Ge 0.410 -1.306 -1.950", "Si -0.731 0.794 -1.873", "Ge -2.846 0.612 -0.779", "Si 0.604 2.451 -0.908", "O -0.006 0.319 0.980", "O -0.652 1.033 2.082", "O 2.448 0.138 1.751", "O -0.669 -2.141 1.516", "O 2.031 -2.603 2.133", "H 0.985 -1.563 -3.363", "H -0.541 -2.480 -1.623", "H 1.585 -1.360 -0.955", "H -1.008 1.171 -3.295", "H -3.080 1.788 0.194", "H -2.968 -0.699 0.024", "H -4.006 0.633 -1.804", "H -0.020 3.057 0.300", "H 0.786 3.583 -1.868", "H 1.967 1.967 -0.575", "H -0.765 1.926 1.712", "H 1.485 0.247 1.419", "H 3.001 0.404 1.002", "H -0.449 -1.178 1.269", "H 1.071 -2.570 1.920", "H -0.944 -2.553 0.684", "H 2.311 -1.668 2.004"], "saddle 1": ["Ge 1.487 -2.096 2.673", "Si 0.749 0.131 2.202", "Ge 2.314 1.130 0.701", "Si -1.469 0.121 1.455", "O 0.161 -1.610 -0.968", "O -0.441 -0.296 -0.764", "O 0.545 1.285 -2.598", "O -2.008 1.610 -3.684", "O -2.690 -0.585 -2.080", "H 0.450 -2.865 3.524", "H 2.820 -2.094 3.456", "H 1.711 -2.898 1.374", "H 0.831 0.874 3.496", "H 1.759 2.416 0.049", "H 3.617 1.511 1.443", "H 2.703 0.154 -0.430", "H -2.017 -1.209 1.094", "H -1.879 1.238 0.566", "H -2.223 0.434 2.730", "H -2.386 0.863 -3.166", "H 0.203 0.674 -1.862", "H 0.999 2.001 -2.130", "H -1.075 1.630 -3.369", "H 1.093 -1.464 -0.731", "H -1.841 -0.487 -1.534", "H -3.414 -0.470 -1.448"], "intermediate 1": ["Ge 1.148 0.496 -2.972", "Si -0.862 0.470 -1.671", "Ge -0.693 2.306 -0.146", "Si -1.279 -1.755 -0.963", "O -0.072 -2.453 1.503", "O -0.308 -1.273 0.677", "O 1.404 0.686 3.382", "O -1.311 0.121 2.765", "O 2.212 -0.346 0.871", "H 1.248 1.748 -3.875", "H 1.252 -0.742 -3.895", "H 2.400 0.491 -2.066", "H -1.955 0.849 -2.618", "H -1.922 2.402 0.790", "H -0.620 3.644 -0.921", "H 0.562 2.225 0.745", "H -1.963 -2.061 -2.325", "H -0.251 -2.841 -1.108", "H -2.470 -2.093 -0.127", "H -1.761 0.925 2.466", "H 0.440 0.547 3.259", "H 1.783 0.386 2.528", "H -1.025 -0.336 1.930", "H 0.385 -3.056 0.885", "H 1.282 -0.656 0.704", "H 2.375 0.318 0.184"], "saddle 2": ["Ge -1.414 -2.386 1.796", "Si 0.599 -1.726 0.678", "Ge 0.124 -1.702 -1.663", "Si 1.477 0.151 2.023", "O 1.268 2.358 0.088", "O 1.014 0.749 0.400", "O -1.900 2.254 -2.295", "O 0.895 2.088 -2.601", "O -1.714 1.355 0.358", "H -1.859 -3.826 1.446", "H -2.579 -1.448 1.400", "H -1.274 -2.310 3.334", "H 1.594 -2.821 0.909", "H -0.147 -3.112 -2.245", "H 1.300 -1.102 -2.472", "H -1.120 -0.841 -1.966", "H 2.874 0.694 1.986", "H 1.719 -0.916 3.108", "H 0.574 1.033 2.827", "H -0.763 1.095 0.385", "H -1.933 1.925 -1.368", "H -0.942 2.208 -2.508", "H 1.073 2.192 -1.631", "H 1.102 1.160 -2.789", "H 2.229 2.390 0.238", "H -2.198 0.540 0.562"], "the products' complex": ["Ge 1.988 2.151 -0.054", "Si 0.813 0.899 -1.726", "Ge 2.003 -1.124 -2.220", "Si -1.463 1.441 2.227", "O -1.129 0.238 1.201", "O -0.745 0.590 -1.267", "O -1.961 -1.899 -1.774", "O -2.623 -1.937 0.961", "O 0.884 -1.447 1.732", "H 3.281 2.756 -0.645", "H 1.125 3.315 0.484", "H 2.390 1.273 1.149", "H 0.760 1.708 -2.976", "H 2.093 -2.050 -0.985", "H 1.327 -1.935 -3.349", "H 3.451 -0.817 -2.667", "H -0.327 1.735 3.152", "H -2.643 1.133 3.092", "H -1.775 2.719 1.518", "H 0.151 -0.802 1.530", "H -1.519 -1.023 -1.736", "H -2.238 -2.038 -0.841", "H -2.167 -2.633 1.456", "H -2.072 -1.111 1.109", "H -0.916 0.465 -0.250", "H 1.310 -1.608 0.876"], "saddle 3": ["Ge 2.432 -0.615 -0.547", "Si 0.253 -0.266 -1.460", "Ge 0.856 0.544 -3.690", "Si -0.895 1.613 -0.663", "O -0.344 -2.491 0.754", "O -0.430 -1.039 0.653", "O -2.860 -0.680 1.633", "O 0.776 -0.114 2.801", "O -1.712 0.818 3.719", "H 2.513 -1.887 0.331", "H 2.827 0.581 0.350", "H 3.527 -0.748 -1.633", "H -0.509 -1.480 -1.845", "H -0.343 1.040 -4.552", "H 1.568 -0.517 -4.580", "H 1.836 1.753 -3.658", "H -0.457 2.831 -1.401", "H -0.675 1.870 0.784", "H -2.361 1.468 -0.881", "H -3.402 -0.234 0.967", "H 0.616 -2.651 0.759", "H -1.958 -0.809 1.203", "H 1.419 0.541 2.491", "H 0.348 -0.469 1.958", "H -2.236 0.361 3.024", "H -0.787 0.580 3.482"], "intermediate 2": ["Ge -0.497 -0.501 2.227", "Si 0.546 -0.925 0.100", "Ge 2.550 -2.020 1.342", "Si 2.027 0.683 -0.733", "O -1.011 -0.241 -0.696", "O -0.978 -0.389 -2.149", "O -1.151 2.264 -2.906", "O -3.395 -1.419 -0.074", "O -1.710 2.360 -0.220", "H -1.843 0.267 2.228", "H -0.750 -1.830 2.979", "H 0.483 0.313 3.107", "H 0.389 -2.215 -0.631", "H 2.167 -3.232 2.266", "H 3.613 -2.684 0.392", "H 3.469 -1.183 2.301", "H 1.453 1.701 -1.660", "H 3.171 0.047 -1.448", "H 2.608 1.432 0.417", "H -1.011 0.553 -2.461", "H -0.248 2.574 -3.073", "H -1.334 2.519 -1.970", "H -2.525 -0.993 -0.279", "H -3.527 -1.245 0.869", "H -1.455 1.405 -0.283", "H -1.040 2.760 0.355"], "saddle 4": ["Ge 2.068 -1.648 0.752", "Si 1.109 0.541 0.904", "Ge 1.603 0.851 3.335", "Si -1.281 0.742 1.406", "O 0.146 0.644 -0.596", "O 0.942 0.736 -2.053", "O -1.276 1.318 -3.642", "O -1.018 -1.750 -1.316", "O -3.096 -0.645 -2.716", "H 1.224 -2.681 1.537", "H 2.187 -2.186 -0.696", "H 3.490 -1.699 1.365", "H 2.098 1.592 0.492", "H 3.126 1.080 3.594", "H 1.220 -0.340 4.263", "H 0.914 2.081 4.004", "H -1.475 0.050 2.717", "H -2.375 0.256 0.522", "H -1.526 2.192 1.651", "H 1.406 1.579 -1.909", "H -1.956 0.677 -3.341", "H -0.488 1.117 -3.087", "H -0.380 -2.202 -1.889", "H -0.571 -0.910 -1.051", "H -3.699 -0.289 -2.046", "H -2.391 -1.109 -2.198"]}, "run_times": ["search by a learned potential (OrbMol-v2) plus a model of solvation (26 atoms): 603 s on 32 vCPUs (AMD EPYC).", "convergence of saddles, with the descents to their ends, by B3LYP-D4 in C-PCM water, in PySCF, 4 runs (26 atoms): 564 to 978 s each on 8 vCPUs (AMD EPYC).", "relaxation of the lowest candidates by B3LYP-D4 in C-PCM water, in PySCF, 5 runs (15 to 26 atoms): 149 to 622 s each on 8 vCPUs (AMD EPYC, Intel Xeon).", "vibrations by B3LYP-D4 in C-PCM water, in PySCF, 10 runs (14 to 26 atoms): 189 to 1,487 s each on 16 vCPUs (AMD EPYC, Intel Xeon).", "search by a learned potential (OrbMol-v2) plus a model of solvation, 3 runs (12 to 15 atoms): 23 to 329 s each on 16 vCPUs (AMD EPYC, Intel Xeon).", "relaxation of the lowest candidates by B3LYP-D4 in C-PCM water, in PySCF, 4 runs (3 to 14 atoms): 17 to 139 s each on 4 vCPUs (AMD EPYC).", "vibrations by B3LYP-D4 in C-PCM water, in PySCF, 3 runs (3 to 12 atoms): 7 to 170 s each on 4 vCPUs (AMD EPYC).", "search by a learned potential (OrbMol-v2) plus a model of solvation, 2 runs (3 to 4 atoms): 10 to 60 s each on 4 vCPUs (AMD EPYC).", "def2-TZVPD single points in PySCF, in four functionals in SMD water, and in ωB97M-V also in C-PCM and a vacuum, 13 runs (3 to 26 atoms): 18 to 1,537 s each on 4 vCPUs (AMD EPYC, Intel Xeon)."]}